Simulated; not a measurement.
{"film": "amorphous Ga–Zn oxide (Ga:Zn = 5:1)", "defect": "an oxygen vacancy", "method": "Plane-wave PAW DFT in VASP 6.6.1, with the potentials In_d, Ga_d_GW, Zn, O and H, at 450 eV, in a periodic amorphous cell of about 72 metal atoms, made self-consistent at the one k-point (¼, ¼, ¼). Each run begins with a rough one in PBEsol, which in a charged cell gives a BRMIX warning, as it starts from neutral atoms. Every run is a single point at a structure that r²SCAN relaxed in our DFT code, in a cell that a learned potential had quenched. A defect's structure is a minimum from a search about one site. It needn't be the lowest there, nor its charge the stable one. The cell has one defect for about 100 O, and a uniform background cancels any charge. Its O are matched to the perfect film's by the least movement, which also names any vacant site, and a distance from the defect is from the nearest of that site and its H. r²SCAN and LAK are meta-GGAs, and HSE06 is a screened hybrid. A shift is a core electron's binding energy, as XPS sees it, less its element's mean in the perfect cell. An initial-state shift has no hole, and is that of the depth of r²SCAN's 1s level, for the metals too. A shift with the hole comes from the cost in total energy of taking an electron from one atom's O 1s, In 3d, Ga 2p or Zn 2p shell and out of the cell, while the valence electrons relax, without spin, and the atoms and the other core electrons are held. That cost less the 1s level's depth is set against its mean over eight O, or two atoms of that metal, drawn at random from the perfect cell, and the difference is added to the initial-state shift. A defect's cell is aligned with the perfect one on the levels of the half of the atoms that lie furthest from the defect. The atoms described are any hydroxyl's O, the nearest metal to any H on metal and, where electrons are trapped, the nearby metal or pair of metals whose spheres gain most s electrons in r²SCAN. Beside an H, those must also match the metals that hold the electrons in our DFT code. If that leaves no O or no metal, the most changed one is added, which is that within 4 Å whose 1s level the defect moves most, up or down. In, Ga and Zn count as bonded to O within 2.65, 2.35 and 2.5 Å, and to H within 2.45, 2.2 and 2.25, and H to O within 1.3.", "film's_making": "The film is modelled by 8 cubic, periodic and stoichiometric cells of 174 atoms, with no surface and no hydrogen of their own. A learned potential cooled each from a melt, at 10 K/ps from 1,900 to 700 K, at no pressure. r²SCAN relaxed the cells to zero pressure, though a cube keeps a shear stress of about 1 GPa, and aged them: it put a vacancy (neutral, and +2) or a proton at each O, or a hydride beside each metal atom, relaxed, undid that and relaxed again, and kept any form that was over 0.04 eV lower with no O–O or metal–metal bond. A wider search can still find lower ones. A sputtered or ALD film isn't made so, and its structure may differ.", "known_errors": "An initial-state shift can have the wrong sign beside a defect: in our first 450 or so defects, r²SCAN's hole added 0.4 to 1.0 eV at a hydroxyl, and took 0.3 to 1.0 eV from a metal with trapped electrons, 0.2 ± 0.1 from a hydride's metal and 0.1 ± 0.2 from an O beside a vacancy. Beside a charged defect that was alone, with no free carriers, the shifts would be roughly 0.2 eV higher for each positive charge and lower for each negative one, which can be 100% of them, and that isn't added. The few drawn atoms leave the zero of the shifts with a hole unsure by about 0.04 eV, or 8% of a shift of 0.5 eV. In five defects' cells, a cutoff of 600 eV or four k-points moved r²SCAN's shifts by at most 0.01 eV, or 2% of their mean size. Between gases, such shifts were within about 5% of those of PySCF with all electrons, though each metal had only two or three gases. No larger cell was tried, and no second code has repeated a film.", "lab_check": "Against hydroxyls' measured O 1s shifts in eight crystalline hydroxides and oxyhydroxides, r²SCAN's were 14% (0.16 eV) off on average, mostly too small, which passes our bar of 25%. LAK's and HSE06's were 12% off. In amorphous InGaZnO₄, ZnGa₂O₄ and ZnAl₂O₄, seven separations of O 1s from a metal's line, less the same in that metal's own oxide, were 92% (0.23 eV) off in r²SCAN, which misses that bar, though the sources themselves scatter by 0.1 to 0.3 eV. The shifts of metal–metal bonds in GaSe and InSe had the right sign and were 33% too small, but are too few for a test. No shift at a vacancy or a hydride was checked.", "series": "XPS shifts: oxygen vacancies in amorphous Ga–Zn oxide (Ga:Zn = 5:1)", "cell": {"name": "cell 4, site 169", "atoms_with_no_defect": "Ga60 Zn12 O102", "side_Å": 12.78, "film's_density_g/cm³": 5.2}, "charge": "+2", "metals_about_the_vacant_site_in_the_perfect_film": "Ga3", "atoms_within_4_Å_of_the_defect_or_described_below,_by_their_numbers_in_this_cell,_xyz_in_Å": "the vacant site: 0.00 0.00 0.00; O 132: -2.25 -0.75 0.52; Ga 37: -1.10 -2.22 0.75; O 120: 2.70 0.04 -0.15; Ga 53: -2.40 1.08 0.74; O 78: -1.16 1.57 1.97; O 98: -0.39 -1.36 2.38; Ga 46: 2.25 1.55 0.81; O 127: 1.73 2.33 -0.80; Ga 59: -0.03 0.36 3.00; O 115: 1.39 1.32 2.37; O 129: -2.62 1.73 -0.92; O 172: -1.19 -2.95 -1.10; Ga 11: 2.70 0.71 -1.90; O 103: 1.39 0.95 -3.20; O 163: 0.21 -3.59 0.81; Zn 63: -3.67 -0.03 -1.34", "about_this_form": ["The perfect film here is a lower form of the cell, to which the search for this defect led, though the drawn atoms are the first form's."], "atoms": [{"line": "O 1s of atom 115", "is": "the most changed O within 4 Å", "neighbours_(and_how_many_O_each_metal_has)": "Ga at 1.80 Å (4 O), Ga at 1.82 Å (5 O), Zn at 2.09 Å (5 O)", "from_the_defect_Å": 3.04, "in_the_perfect_film": "Ga at 1.83 Å (4 O), Ga at 1.84 Å (5 O), Zn at 2.03 Å (5 O)", "moved_from_there_Å": 0.18, "initial-state_shift_in_r²SCAN_eV": -0.59, "of_which_the_change_from_the_perfect_film_eV": -0.5, "shift_with_the_hole_eV": {"r²SCAN": -0.53, "LAK": -0.54, "HSE06": -0.54}}, {"line": "Ga 2p of atom 59", "is": "the most changed metal within 4 Å", "neighbours": "O at 1.82, 1.87, 1.94, 1.95 and 2.05 Å; nearest metal Ga at 2.85 Å", "from_the_defect_Å": 3.02, "in_the_perfect_film": "O at 1.84, 1.86, 1.89, 2.06 and 2.11 Å; nearest metal Ga at 2.84 Å", "moved_from_there_Å": 0.12, "initial-state_shift_in_r²SCAN_eV": -0.18, "of_which_the_change_from_the_perfect_film_eV": -0.41, "shift_with_the_hole_eV": {"r²SCAN": -0.18, "LAK": -0.17, "HSE06": -0.2}}], "other_atoms_within_4_Å": {"columns": "the atom (and its neighbours), its distance from the defect in Å, its initial-state shift in r²SCAN, and the change in that from the perfect film, in eV", "rows": ["O 132 (Ga3Zn) 2.43 0.17 0.23", "Ga 37 (5 O) 2.59 0.55 0.23", "O 120 (Ga3) 2.70 -0.03 0.14", "Ga 53 (4 O) 2.73 0.16 -0.08", "O 78 (Ga3, was Ga4) 2.77 0.37 -0.47", "O 98 (Ga3) 2.77 -0.14 0.05", "Ga 46 (4 O) 2.85 -0.35 -0.12", "O 127 (Ga3, was Ga2Zn) 3.01 0.05 0.14", "O 129 (Ga2Zn) 3.27 0.13 -0.11", "O 172 (Ga3) 3.36 0.10 0.07", "Ga 11 (5 O, was 4 O) 3.37 -0.14 0.04", "O 103 (Ga2Zn) 3.62 -0.05 0.05", "O 163 (Ga3) 3.68 -0.02 0.10", "Zn 63 (5 O) 3.90 -0.10 0.03"]}, "initial-state_shifts_in_r²SCAN_of_the_cell's_101_O": {"mean_change_from_the_perfect_film_of_the_10_within_4_Å_eV": -0.03, "greatest_eV": {"here": 0.72, "at_the_same_sites_in_the_perfect_film": 0.84}, "number_over_+0.8_eV": {"here": 0, "at_the_same_sites_in_the_perfect_film": 1}}, "rough_addition_to_the_shifts_beside_the_defect_if_it_were_alone,_with_no_background_or_free_carriers,_as_a_point_charge_in_the_film's_calculated_static_permittivity_eV": 0.48, "mean_seconds_for_one_hole_on_16_vCPUs,_with_the_last_two_starting_from_r²SCAN's_orbitals": {"the start in PBEsol": 305, "r²SCAN": 408, "LAK": 412, "HSE06": 3528}, "run_times": ["r²SCAN ground state, with core levels and field gradients, in VASP, 2 runs (173 to 174 atoms): 418 to 604 s each on 16 vCPUs (AMD EPYC, Intel Xeon).", "single points with a core hole in r²SCAN, then LAK, then HSE06, in VASP, 2 runs (173 atoms): 4,650 to 4,658 s each on 16 vCPUs (AMD EPYC).", "LAK ground state, with core levels and field gradients, in VASP (173 atoms): 685 s on 16 vCPUs (AMD EPYC).", "HSE06 ground state, with core levels and field gradients, in VASP (173 atoms): 3,408 s on 16 vCPUs (AMD EPYC)."]}